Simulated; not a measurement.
{"formula": "Ga2Sn2S5", "space_group": "Pna2_1", "property": "relaxed structure and ground state", "method": {"name": "PBE", "program": "dft", "in_general": "The crystal is relaxed with density functional theory in a plane-wave PAW code, using PBE, a GGA functional, with spin. DFT starts from a learned potential's guess (PET-MAD or PET-OMat) where that lies near the starting structure, and from the starting structure too where the guess goes far. A few collinear magnetic orders are tried wherever a moment survives, and the relaxation keeps the starting symmetry unless such an order lowers it. All this is at 0 K, for perfectly ordered crystals, without zero-point energy, spin–orbit coupling, a Hubbard U or long-range dispersion forces."}, "values": {"volume_Å3_per_atom": 24.99, "density_g_per_cm3": 3.97, "formation_energy_eV_per_atom": -0.598, "band_gap_eV": 1.72, "least_direct_gap_eV": 1.8, "magnetic_order": "none"}, "structure": {"cell": {"a": 12.732, "b": 6.408, "c": 11.028}, "sites": [["Ga", "4a", 0.1823, 0.1537, 0], ["Ga", "4a", 0.232, 0.6474, 0.1658], ["Sn", "4a", 0.0182, 0.45, 0.5249], ["Sn", "4a", 0.0386, 0.043, 0.3002], ["S", "4a", 0.0078, 0.1417, 0.0595], ["S", "4a", 0.0621, 0.6434, 0.243], ["S", "4a", 0.1723, 0.9797, 0.8151], ["S", "4a", 0.2116, 0.4893, 0.6415], ["S", "4a", 0.2269, 0.4952, 0.9786]], "relaxed_in": "PBE", "starting_structure": "a measured one from the Crystallography Open Database", "before_relaxation": {"space_group": "Pna2_1", "cell": {"a": 12.41, "b": 6.22, "c": 10.88}, "sites": [["Ga", "4a", 0.1804, 0.145, 0], ["Ga", "4a", 0.2321, 0.6374, 0.1695], ["Sn", "4a", 0.0212, 0.4455, 0.527], ["Sn", "4a", 0.0452, 0.0508, 0.3004], ["S", "4a", 0.0031, 0.138, 0.0578], ["S", "4a", 0.0595, 0.6377, 0.246], ["S", "4a", 0.1711, 0.964, 0.8156], ["S", "4a", 0.2142, 0.4879, 0.6471], ["S", "4a", 0.2271, 0.4934, 0.9778]]}}, "measured": ["Measured at an unlisted temperature: a = 12.410 Å, b = 6.220 Å and c = 10.880 Å (Acta Crystallographica C 39, 814, 1983; COD 2020143). The relaxed volume is 7.1% larger. In the measured cell, the relaxed fractional coordinates put every atom within 0.10 Å of its measured place."], "notes_on_the_results": {"notes": ["Relaxed Ga₂Sn₂S₅: space group Pna2_1, 36 atoms in the primitive cell, 24.99 Å³ per atom, 3.97 g/cm³", "Neighbours: Ga1 and Ga2 have 4 S at 2.27 to 2.33 Å [GaS₄ tetrahedron, angles 100 to 117°]. Sn1 and Sn2 have 4 S (3 at 2.65 to 2.79 and 1 at 3.15 to 3.18 Å) [SnS₄, all to one side, with angles of 75 to 159°; more S from 3.39 Å]. S1 has 1 Ga at 2.32 Å and 3 Sn (1 at 2.66, 1 at 2.76 and 1 at 3.15 Å). S2 has 1 Ga at 2.33 Å and 2 Sn at 2.65 and 2.68 Å. S3 and S4 have 2 Ga at 2.31 to 2.33 Å (109 to 112° apart) and 1 Sn at 2.69 to 2.79 Å. S5 has 2 Ga at 2.27 and 2.28 Å (109° apart) and 1 Sn at 3.18 Å. The shortest Ga–Sn distance is 3.60 Å, Sn–Sn 3.61 Å and Ga–Ga 3.71 Å.", "Formation energy: −0.598 eV per atom, from α-Ga (space group Cmce), grey Sn (space group Fd-3m) and orthorhombic S₈ (space group Fddd).", "Magnetism: no moments survive from a start with parallel spins.", "Band gap (PBE): 1.72 eV, indirect, from a point near k = (0, 0.13, 0) to a point near k = (0.39, 0.33, 0). At their nearest, the two edges' k-points lie 0.27 Å⁻¹ apart. The least direct gap is 1.80 eV, at a point near k = (0, 0.28, 0). Here k is in the reciprocal axes of the conventional cell."]}, "run_times": {"this_calculation": ["The learned potential PET-MAD, first guess at the structure, which DFT may not use (36 atoms): 17 s on 4 vCPUs (AMD EPYC).", "PBE single point (36 atoms, 12 k-points, spin-polarised): 94 s on 4 vCPUs (Intel Xeon).", "PBE single point (36 atoms, 54 k-points): 16 s on 16 vCPUs (AMD EPYC).", "PBE relaxation (36 atoms, 12 k-points, 6 steps): 19 s on 16 vCPUs (Intel Xeon).", "PBE single point with band energies, 3 runs (36 atoms, 12 k-points): from 21 s (bands at 17 k-points) to 30 s (bands at 40 k-points) on 16 vCPUs, summing to 78 s.", "Together these used 38 vCPU-minutes."]}}